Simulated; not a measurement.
{"formula": "Zr6FeRh5", "space_group": "Cmmm", "property": "electric field gradients and quadrupole couplings", "method": {"name": "r²SCAN", "program": "dft", "known_error": "In our tests on 74 crystals, none a known magnet or with a U, 83 quadrupole couplings lay typically 10% from the measured ones, but small ones can be far off, and in four salts with nearly degenerate d orbitals Fe's Mössbauer splittings were mostly 1.6 to 3 times too large."}, "notes": ["The gradients are those of the magnetic state, whose order, uneven filling of the orbitals or slight distortion can give a site a gradient or an asymmetry that the structure's symmetry forbids. An NQR line leaves out the hyperfine field of that order, which would split it.", "The remaining notes are on the crystal's structure and ground state.", "r²SCAN puts the magnetic metals Cr, Fe and Co too low in energy beside many of their compounds, so one that has been made can seem unstable, most of all where that element is among its competing phases.", "r²SCAN can give a metal moments that are too large, or that the real one lacks, and can choose the wrong order."], "caution": "Some of these results are doubtful; see the notes after them.", "values": {"sites": null}, "structure": {"cell": {"a": 4.634, "b": 13.945, "c": 6.503}, "sites": [["Zr", "4k", 0, 0, 0.2469], ["Zr", "8n", 0, 0.3357, 0.2489], ["Fe", "2b", 0.5, 0, 0], ["Rh", "2c", 0.5, 0, 0.5], ["Rh", "4i", 0, 0.1684, 0], ["Rh", "4j", 0, 0.1691, 0.5]], "relaxed_in": "r²SCAN", "starting_structure": "a calculated one from the Alexandria database"}, "ground_state": {"method": "r²SCAN", "program": "dft", "energy_above_hull_meV_per_atom": 65, "magnetic_order": "antiferromagnetic"}, "notes_on_the_results": {"notes": ["The gradients are for atoms at rest. Vzz is the tensor's principal value of largest size, in 10²¹ V/m², and η its asymmetry. C_Q is the size of eQVzz/h, for ⁹¹Zr, which has spin 5/2 and Q = −176 mb (Stone, IAEA, INDC(NDS)-0833, 2021). A site's number counts its element's sites in the structure's order. None is given as a value, since a gradient at Zr didn't settle.", "The gradient at Zr1 didn't settle, since its Vzz of about +0.53 changes by 0.14 on a coarser mesh of k-points.", "At Zr2, Vzz = −0.45 towards a neighbouring Rh and η = 0.88, so ⁹¹Zr has C_Q = 1.92 MHz and its highest NQR line at 0.517 MHz. A coarser mesh of k-points changes it by 22%.", "Vzz at other sites: Fe −0.80, Rh1 −4.59, Rh2 +1.92, Rh3 +0.54. Vzz at Rh3 is unsure, since it changes much with the k-points.", "At another element's site that isn't called unsure, a coarser mesh of k-points may change the gradient by up to a quarter, or by 0.04 × 10²¹ V/m² where it is small."]}, "run_times": {"this_property": ["r²SCAN single point with electric field gradients, 2 runs (24 atoms, spin-polarised): 2.4 min (216 k-points) and 5.2 min (420 k-points) on 16 vCPUs (AMD EPYC)."]}}